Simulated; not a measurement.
{"subject": "A step of wet etching: the In–P bond of In(OH)₂(H₂O)–PH₂, attacked in water by acetic acid, with 3 further water molecules", "context": "The cluster is a free molecule that stands for one site of InP, with no lattice to hold it. A metal starts with at most four neighbours here, fewer than it has in many solids, and so may react far more easily than its film. Its levels include its uptake of water, which is taken to be fast, so they aren't like for like with a nonmetal's. It can take up only the case's own few waters, which it shares with any second metal, so it may still have too few. The etchant is met in etchants and developers with acetic acid. Clusters and etchants are crossed systematically, so this needn't be a workable etch, and one step's rate isn't a film's etch rate.", "cluster_smiles": "[OH][In:1]([OH])(<-[OH2])[PH2:2]", "etchant_smiles": "[OH:3]C(C)=O", "numbered_atoms": "1 is the centre, 2 leaves it, and 3 or an atom like it attacks. Protons on N, O, S and halogens are free to move, so the names are of the starting forms.", "total_charge": 0, "method": {"search": "A learned potential (OrbMol-v2), with a correction for the solvent that we fitted to DFT, searched at random for the complexes, intermediates and saddles, with protons passing directly or by way of the other molecules. It kept only paths on which the named etchant breaks the named bond, though a water may bind the centre too, and which leave the cluster's other bonds whole. So an attack by another of the molecules, on another bond or on a capping group may be faster. Most of that search ran on a quicker network that we taught to copy the potential, which then refined the lowest. A second search tried more of the waters on each metal, and other ways of sharing them and their protons, at the minima and saddles of the likelier paths, and a third did so again at those that then seemed to decide the barrier. DFT converged those that seemed clearly lower, and ωB97M-V chose among them. B3LYP-D4 binds each of a metal's ligands about 10 kJ/mol more weakly than ωB97M-V. That, and its liking for H₃O⁺, were then allowed for in choosing those forms, the paths and the side wells. All structures are closed shells, so no path by way of radicals, or of the solid's own electrons and holes, was searched.", "structures_and_vibrations": "B3LYP-D4 in PySCF, in a C-PCM continuum of water with SMD's radii (but at least 2 Å for metals), then converged the lowest candidates, followed each saddle downhill to both its ends by relaxations in short steps, and gave the vibrations, by differences of its forces. Its basis is def2-SVP on H to F, and def2-TZVP on heavier atoms without the main groups' f functions, with diffuse functions on N, chalcogens and halogens. Every structure, vibration and energy here is from DFT or beyond. ", "energies": "Final energies are single points by PySCF, in the def2-TZVPD basis with density fitting, in SMD's continuum of water at 25 °C, with SMD18's radii for Br and I and at least 2 Å for each metal. Elements past Kr have def2's scalar-relativistic core potentials, and there is no other relativity, no spin–orbit coupling and no counterpoise correction. The second continuum is C-PCM, with 1.2 times the van der Waals radii (1.32 Å for H, and at least 2.4 Å for metals) and no surface tensions. The values in a vacuum are on the same structures. There most ions with two or more negative charges don't bind their last electrons, which only the basis holds in. CCSD(T) is a composite estimate of its basis limit in a vacuum, with ωB97M-V's solvation energy added: Hartree–Fock in quadruple zeta, MP2's correlation extrapolated from triple and quadruple zeta (both by PySCF), and Psi4's DLPNO-CCSD(T) less its local MP2 in triple zeta, with its normal cut-offs, but for a tight one on pairs and looser ones on triples. The bases are jun-cc-pV(n+d)Z for H, B to F and Al to Cl, cc-pwCVnZ for the d block, and aug-cc-pwCVnZ less its highest diffuse shell for the heavier p block, with core potentials from Cu on. The d block's outer cores and the heavier p block's d shells are correlated, and other cores are frozen. On 14 small reactions of ours, the local approximation was 0.014 eV (0.6% of their mean size) from canonical CCSD(T) on average, and at most 0.04 eV (3%), and bound every complex a little too weakly.", "charges_and_bond_orders": "Charges, Wiberg's bond orders (both in intrinsic atomic orbitals) and frontier levels are ωB97M-V's in SMD. Atoms are numbered by their lines in that point's own structure, and angles are in degrees.", "free_energies": "A free energy adds to each method's energy the zero-point and thermal terms of a rigid rotor and harmonic oscillator, with Grimme's free-rotor entropy for soft modes, at 1 mol/L. Each state is the lowest arrangement that was found for it, with no symmetry number or entropy of conformers, so values are for one bond. Changes of conformer and of hydrogen bonds, the moves of protons away from an intermediate's centre or within the reactants' and products' complexes, and a metal's uptake of water are all taken to be fast.", "barriers_and_rates": "The barrier is the largest rise in free energy along the path, from the separate reactants, their complex, or any intermediate that is reached before that rise's top. B3LYP-D4, with estimated thermal terms, judges which minima off the path are so reached. But where such a minimum seemed deep enough to raise the barrier, and its way in lay within about 30 kJ/mol of that top, ωB97M-V at 25 °C settles it for all methods. Every method's barrier is along the path that is lowest by ωB97M-V, which needn't be its own lowest. Rates are Eyring's, with no tunnelling or recrossing. The continuum is that of pure water at 25 °C at every temperature, which is a rough stand-in for a hot or concentrated bath, and its own entropy is counted in the energy. Bringing molecules together costs a gas's entropy here, so a barrier from the separate reactants probably grows too fast with temperature, by roughly 15 kJ/mol in 100 K, and these rates give no reliable activation energy."}, "known_errors": "These calculations missed their check against measurements, in every method. On 31 measured rates of molecules in water, ωB97M-V's barriers are 13 kJ/mol (17%) off on average, which is over a hundredfold in rate. It orders 49 of 53 clearly different pairs of molecules' rates rightly, but its differences are about as far off as the measured ones are large. Against 19 etch rates of Si, Ge and their compounds, each taken as one site's barrier, it's 27 kJ/mol (30%) off, and orders only 16 of 21 clear pairs rightly, so it doesn't predict selectivities. Its 22 activation energies are 30 kJ/mol (51%) too low on average. No molecule tested an oxidation, fluoride's attack on Si, or any bond of Si or Ge but Si–O, and nothing tested HfO₂, ZrO₂, a low-k film or any III–V compound but AlN. For metals, ωB97M-V's barriers are 15 kJ/mol (29%) too low on average for eight exchanges on dissolved Al and Ga. Against nine etch rates of metals' oxides they are 44 (54%) too low, and order only 8 of 14 clear pairs rightly. In our own tests, three new searches in place of the one, with an earlier and less thorough way of following them up, moved 102 barriers by 4 kJ/mol (6%) on average, 13 of them by over 10, and by at most 26. Converging and vibrating the structures again in a triple-zeta basis on every atom moved 21 smaller cases' barriers by 1.2 kJ/mol (1.4%) on average, and by at most 4. The forces leave out the grid's response. Adding it, on a finer grid, moved 34 structures' free energies by 0.3 kJ/mol on average (0.4% of a typical barrier), and by at most 3.", "separate_reactants": {"about": "The zero of every level is the cluster alone at 1 mol/L, and the etchant together with its waters at 1 mol/L, each in the continuum. Its metal has taken up no more water there, so the other levels include any that it then binds.", "cluster": {"centre": "In2", "centre's_charge": 1.38, "centre's_neighbours": [{"atoms": "In2–P5", "group": "PH₂, which leaves", "length_ang": 2.504, "bond_order": 0.9, "charge": -0.27}, {"atoms": "In2–O1", "group": "OH", "length_ang": 2.073, "bond_order": 0.56, "charge": -1.01, "hydrogen_bonds_accepted": 0, "angle_from_the_leaving_atom": 126}, {"atoms": "In2–O3", "group": "OH", "length_ang": 2.071, "bond_order": 0.56, "charge": -1.01, "hydrogen_bonds_accepted": 0, "angle_from_the_leaving_atom": 129}, {"atoms": "In2–O4", "group": "OH₂", "length_ang": 2.327, "bond_order": 0.24, "charge": -0.73, "hydrogen_bonds_accepted": 0, "angle_from_the_leaving_atom": 102}], "highest_filled_eV": -9.118, "lowest_empty_eV": 0.24}, "etchant_with_its_waters": {"molecules": "C₂H₄O₂ + 3 H₂O", "highest_filled_eV": -10.681}}, "mechanism": "binding first: the metal takes a new group, beside its waters or in place of one, and the bond breaks afterwards", "lowest_path_found": [{"point": "the reactants' complex", "molecules": "InH₉PO₄⁺ + C₂H₃O₂⁻ + 2 H₂O", "free_energy_at_25_C_kJ_per_mol": {"ωB97M-V": -21.3, "PBE0-D3(BJ)": -24.0, "r²SCAN-D4": -30.1, "LC-ωPBE-D3(BJ)": -20.4, "ωB97M-V in C-PCM": -28.6}, "energy_without_thermal_terms_by_ωB97M-V_kJ_per_mol": -86.2, "centre": "In2", "centre's_charge": 1.35, "centre's_neighbours": [{"atoms": "In2–P5", "group": "PH₂, which leaves", "length_ang": 2.501, "bond_order": 0.92, "charge": -0.26}, {"atoms": "In2–O1", "group": "OH₂", "length_ang": 2.199, "bond_order": 0.33, "charge": -0.78, "hydrogen_bonds_accepted": 0, "angle_from_the_leaving_atom": 117}, {"atoms": "In2–O3", "group": "OH", "length_ang": 2.083, "bond_order": 0.53, "charge": -0.94, "hydrogen_bonds_accepted": 1, "angle_from_the_leaving_atom": 135}, {"atoms": "In2–O4", "group": "OH₂", "length_ang": 2.294, "bond_order": 0.28, "charge": -0.77, "hydrogen_bonds_accepted": 0, "angle_from_the_leaving_atom": 100}, {"atoms": "In2–O11", "group": "OH₂", "length_ang": 2.423, "bond_order": 0.2, "charge": -0.73, "hydrogen_bonds_accepted": 0, "angle_from_the_leaving_atom": 99}], "imaginary_modes_counted_as_real_per_cm": ["27i"]}, {"point": "saddle 1", "what": "Between the two ends of its descents, In2–O9 forms.", "unstable_mode_per_cm": "71i", "that_mode_mostly_changes": ["In2–O9"], "free_energy_at_25_C_kJ_per_mol": {"ωB97M-V": -7.2, "PBE0-D3(BJ)": -14.6, "r²SCAN-D4": -17.5, "LC-ωPBE-D3(BJ)": -7.0, "ωB97M-V in C-PCM": -17.0}, "energy_without_thermal_terms_by_ωB97M-V_kJ_per_mol": -76.2, "centre": "In2", "centre's_charge": 1.35, "centre's_neighbours": [{"atoms": "In2–P5", "group": "PH₂, which leaves", "length_ang": 2.492, "bond_order": 0.95, "charge": -0.23}, {"atoms": "In2–O1", "group": "OH₂", "length_ang": 2.176, "bond_order": 0.36, "charge": -0.77, "hydrogen_bonds_accepted": 0, "angle_from_the_leaving_atom": 121}, {"atoms": "In2–O3", "group": "OH", "length_ang": 2.088, "bond_order": 0.52, "charge": -0.94, "hydrogen_bonds_accepted": 1, "angle_from_the_leaving_atom": 124}, {"atoms": "In2–O4", "group": "OH₂", "length_ang": 2.218, "bond_order": 0.31, "charge": -0.76, "hydrogen_bonds_accepted": 0, "angle_from_the_leaving_atom": 117}, {"atoms": "In2–O9", "group": "O(C)", "length_ang": 2.875, "bond_order": 0.11, "charge": -0.69, "hydrogen_bonds_accepted": 1, "angle_from_the_leaving_atom": 80}]}, {"point": "intermediate 1", "what": "an intermediate with the bond whole, and a new group other than water on the metal", "molecules": "InC₂H₈PO₄ + 4 H₂O", "free_energy_at_25_C_kJ_per_mol": {"ωB97M-V": -35.8, "PBE0-D3(BJ)": -41.4, "r²SCAN-D4": -43.5, "LC-ωPBE-D3(BJ)": -36.7, "ωB97M-V in C-PCM": -44.0}, "energy_without_thermal_terms_by_ωB97M-V_kJ_per_mol": -99.6, "centre": "In2", "centre's_charge": 1.32, "centre's_neighbours": [{"atoms": "In2–P5", "group": "PH₂, which leaves", "length_ang": 2.495, "bond_order": 0.95, "charge": -0.24}, {"atoms": "In2–O1", "group": "OH₂", "length_ang": 2.194, "bond_order": 0.34, "charge": -0.76, "hydrogen_bonds_accepted": 0, "angle_from_the_leaving_atom": 118}, {"atoms": "In2–O4", "group": "OH", "length_ang": 2.105, "bond_order": 0.47, "charge": -0.89, "hydrogen_bonds_accepted": 2, "angle_from_the_leaving_atom": 123}, {"atoms": "In2–O9", "group": "O(C)", "length_ang": 2.158, "bond_order": 0.39, "charge": -0.69, "hydrogen_bonds_accepted": 0, "angle_from_the_leaving_atom": 124}]}, {"point": "saddle 2", "what": "Between the two ends of its descents, In2–O6 forms.", "unstable_mode_per_cm": "59i", "that_mode_mostly_changes": ["In2–O6"], "free_energy_at_25_C_kJ_per_mol": {"ωB97M-V": -35.5, "PBE0-D3(BJ)": -33.3, "r²SCAN-D4": -43.2, "LC-ωPBE-D3(BJ)": -33.7, "ωB97M-V in C-PCM": -48.6}, "energy_without_thermal_terms_by_ωB97M-V_kJ_per_mol": -101.1, "centre": "In2", "centre's_charge": 1.31, "centre's_neighbours": [{"atoms": "In2–P5", "group": "PH₂, which leaves", "length_ang": 2.517, "bond_order": 0.89, "charge": -0.29}, {"atoms": "In2–O3", "group": "OH₂", "length_ang": 2.333, "bond_order": 0.26, "charge": -0.74, "hydrogen_bonds_accepted": 0, "angle_from_the_leaving_atom": 98}, {"atoms": "In2–O4", "group": "OH", "length_ang": 2.119, "bond_order": 0.45, "charge": -0.89, "hydrogen_bonds_accepted": 2, "angle_from_the_leaving_atom": 118}, {"atoms": "In2–O6", "group": "O(C)", "length_ang": 2.753, "bond_order": 0.13, "charge": -0.65, "hydrogen_bonds_accepted": 0, "angle_from_the_leaving_atom": 162}, {"atoms": "In2–O9", "group": "O(C)", "length_ang": 2.193, "bond_order": 0.36, "charge": -0.68, "hydrogen_bonds_accepted": 0, "angle_from_the_leaving_atom": 111}, {"atoms": "In2–O12", "group": "OH₂", "length_ang": 2.361, "bond_order": 0.24, "charge": -0.74, "hydrogen_bonds_accepted": 0, "angle_from_the_leaving_atom": 101}], "other_imaginary_modes_counted_as_real_per_cm": ["10i"]}, {"point": "intermediate 2", "what": "an intermediate with the bond whole, and a new group other than water on the metal", "molecules": "InC₂H₈PO₄ + 4 H₂O", "free_energy_at_25_C_kJ_per_mol": {"ωB97M-V": -44.3, "PBE0-D3(BJ)": -48.6, "r²SCAN-D4": -53.3, "LC-ωPBE-D3(BJ)": -44.0, "ωB97M-V in C-PCM": -57.5}, "energy_without_thermal_terms_by_ωB97M-V_kJ_per_mol": -108.2, "centre": "In2", "centre's_charge": 1.32, "centre's_neighbours": [{"atoms": "In2–P5", "group": "PH₂, which leaves", "length_ang": 2.499, "bond_order": 0.94, "charge": -0.24}, {"atoms": "In2–O1", "group": "OH", "length_ang": 2.1, "bond_order": 0.47, "charge": -0.89, "hydrogen_bonds_accepted": 2, "angle_from_the_leaving_atom": 130}, {"atoms": "In2–O4", "group": "OH₂", "length_ang": 2.227, "bond_order": 0.32, "charge": -0.77, "hydrogen_bonds_accepted": 0, "angle_from_the_leaving_atom": 106}, {"atoms": "In2–O6", "group": "O(C)", "length_ang": 2.209, "bond_order": 0.34, "charge": -0.68, "hydrogen_bonds_accepted": 0, "angle_from_the_leaving_atom": 123}, {"atoms": "In2–O9", "group": "O(C)", "length_ang": 2.526, "bond_order": 0.19, "charge": -0.64, "hydrogen_bonds_accepted": 0, "angle_from_the_leaving_atom": 102}]}, {"point": "saddle 3", "what": "Between the two ends of its descents, H19 moves from O3 to P5.", "unstable_mode_per_cm": "1200i", "that_mode_mostly_changes": ["O3–H19", "P5–H19"], "free_energy_at_25_C_kJ_per_mol": {"ωB97M-V": 53.8, "PBE0-D3(BJ)": 44.7, "r²SCAN-D4": 27.2, "LC-ωPBE-D3(BJ)": 42.3, "ωB97M-V in C-PCM": 38.2}, "energy_without_thermal_terms_by_ωB97M-V_kJ_per_mol": 2.8, "centre": "In2", "centre's_charge": 1.37, "centre's_neighbours": [{"atoms": "In2–P5", "group": "PH₃, which leaves", "length_ang": 2.578, "bond_order": 0.67, "charge": -0.09}, {"atoms": "In2–O1", "group": "OH", "length_ang": 2.114, "bond_order": 0.48, "charge": -0.95, "hydrogen_bonds_accepted": 1, "angle_from_the_leaving_atom": 97}, {"atoms": "In2–O4", "group": "OH", "length_ang": 2.115, "bond_order": 0.48, "charge": -0.95, "hydrogen_bonds_accepted": 1, "angle_from_the_leaving_atom": 96}, {"atoms": "In2–O6", "group": "O(C)", "length_ang": 2.352, "bond_order": 0.26, "charge": -0.66, "hydrogen_bonds_accepted": 0, "angle_from_the_leaving_atom": 98}, {"atoms": "In2–O9", "group": "O(C)", "length_ang": 2.342, "bond_order": 0.26, "charge": -0.66, "hydrogen_bonds_accepted": 0, "angle_from_the_leaving_atom": 99}, {"atoms": "In2–O11", "group": "OH₂", "length_ang": 2.411, "bond_order": 0.21, "charge": -0.72, "hydrogen_bonds_accepted": 0, "angle_from_the_leaving_atom": 179}], "other_changing_bonds": [{"atoms": "O3–H19", "length_ang": 1.285, "bond_order": 0.36}, {"atoms": "P5–H19", "length_ang": 1.667, "bond_order": 0.57}]}, {"point": "intermediate 3", "what": "an intermediate with the bond whole, and a new group other than water on the metal", "molecules": "InC₂H₁₀PO₅ + 3 H₂O", "free_energy_at_25_C_kJ_per_mol": {"ωB97M-V": -5.9, "PBE0-D3(BJ)": 1.5, "r²SCAN-D4": -16.1, "LC-ωPBE-D3(BJ)": -11.4, "ωB97M-V in C-PCM": -20.2}, "energy_without_thermal_terms_by_ωB97M-V_kJ_per_mol": -67.1, "centre": "In2", "centre's_charge": 1.44, "centre's_neighbours": [{"atoms": "In2–P5", "group": "PH₃, which leaves", "length_ang": 2.726, "bond_order": 0.47, "charge": 0.21}, {"atoms": "In2–O1", "group": "OH", "length_ang": 2.101, "bond_order": 0.5, "charge": -0.95, "hydrogen_bonds_accepted": 1, "angle_from_the_leaving_atom": 94}, {"atoms": "In2–O3", "group": "OH", "length_ang": 2.097, "bond_order": 0.51, "charge": -0.95, "hydrogen_bonds_accepted": 1, "angle_from_the_leaving_atom": 95}, {"atoms": "In2–O4", "group": "OH₂", "length_ang": 2.294, "bond_order": 0.28, "charge": -0.75, "hydrogen_bonds_accepted": 0, "angle_from_the_leaving_atom": 171}, {"atoms": "In2–O6", "group": "O(C)", "length_ang": 2.303, "bond_order": 0.27, "charge": -0.64, "hydrogen_bonds_accepted": 1, "angle_from_the_leaving_atom": 90}, {"atoms": "In2–O9", "group": "O(C)", "length_ang": 2.333, "bond_order": 0.26, "charge": -0.64, "hydrogen_bonds_accepted": 0, "angle_from_the_leaving_atom": 89}], "imaginary_modes_counted_as_real_per_cm": ["27i"]}, {"point": "saddle 4", "what": "Between the two ends of its descents, In2–O6 breaks.", "unstable_mode_per_cm": "30i", "that_mode_mostly_changes": ["In2–O6"], "free_energy_at_25_C_kJ_per_mol": {"ωB97M-V": 6.1, "PBE0-D3(BJ)": 9.8, "r²SCAN-D4": -2.4, "LC-ωPBE-D3(BJ)": -4.2, "ωB97M-V in C-PCM": -2.5}, "energy_without_thermal_terms_by_ωB97M-V_kJ_per_mol": -52.1, "centre": "In2", "centre's_charge": 1.45, "centre's_neighbours": [{"atoms": "In2–P5", "group": "PH₃, which leaves", "length_ang": 2.696, "bond_order": 0.49, "charge": 0.22}, {"atoms": "In2–O1", "group": "OH", "length_ang": 2.068, "bond_order": 0.58, "charge": -1.0, "hydrogen_bonds_accepted": 0, "angle_from_the_leaving_atom": 104}, {"atoms": "In2–O3", "group": "OH", "length_ang": 2.085, "bond_order": 0.52, "charge": -0.94, "hydrogen_bonds_accepted": 1, "angle_from_the_leaving_atom": 88}, {"atoms": "In2–O4", "group": "OH₂", "length_ang": 2.283, "bond_order": 0.28, "charge": -0.74, "hydrogen_bonds_accepted": 0, "angle_from_the_leaving_atom": 165}, {"atoms": "In2–O6", "group": "O(C)", "length_ang": 2.997, "bond_order": 0.07, "charge": -0.64, "hydrogen_bonds_accepted": 1, "angle_from_the_leaving_atom": 69}, {"atoms": "In2–O9", "group": "O(C)", "length_ang": 2.169, "bond_order": 0.37, "charge": -0.68, "hydrogen_bonds_accepted": 0, "angle_from_the_leaving_atom": 91}]}, {"point": "intermediate 4", "what": "an intermediate with the bond whole, and a new group other than water on the metal", "molecules": "InC₂H₁₂PO₆ + 2 H₂O", "free_energy_at_25_C_kJ_per_mol": {"ωB97M-V": -3.7, "PBE0-D3(BJ)": 2.8, "r²SCAN-D4": -15.9, "LC-ωPBE-D3(BJ)": -11.8, "ωB97M-V in C-PCM": -18.0}, "energy_without_thermal_terms_by_ωB97M-V_kJ_per_mol": -66.7, "centre": "In2", "centre's_charge": 1.45, "centre's_neighbours": [{"atoms": "In2–P5", "group": "PH₃, which leaves", "length_ang": 2.732, "bond_order": 0.45, "charge": 0.2}, {"atoms": "In2–O1", "group": "OH", "length_ang": 2.112, "bond_order": 0.48, "charge": -0.95, "hydrogen_bonds_accepted": 1, "angle_from_the_leaving_atom": 173}, {"atoms": "In2–O3", "group": "OH₂", "length_ang": 2.291, "bond_order": 0.27, "charge": -0.75, "hydrogen_bonds_accepted": 0, "angle_from_the_leaving_atom": 90}, {"atoms": "In2–O4", "group": "OH₂", "length_ang": 2.293, "bond_order": 0.27, "charge": -0.76, "hydrogen_bonds_accepted": 0, "angle_from_the_leaving_atom": 85}, {"atoms": "In2–O6", "group": "O(C)", "length_ang": 2.223, "bond_order": 0.34, "charge": -0.67, "hydrogen_bonds_accepted": 0, "angle_from_the_leaving_atom": 82}, {"atoms": "In2–O10", "group": "OH", "length_ang": 2.118, "bond_order": 0.48, "charge": -0.96, "hydrogen_bonds_accepted": 1, "angle_from_the_leaving_atom": 87}], "imaginary_modes_counted_as_real_per_cm": ["9i"]}, {"point": "saddle 5", "what": "Between the two ends of its descents, In2–P5 breaks.", "unstable_mode_per_cm": "42i", "that_mode_mostly_changes": ["In2–P5"], "free_energy_at_25_C_kJ_per_mol": {"ωB97M-V": -2.4, "PBE0-D3(BJ)": 9.6, "r²SCAN-D4": -7.1, "LC-ωPBE-D3(BJ)": -3.5, "ωB97M-V in C-PCM": -12.1}, "energy_without_thermal_terms_by_ωB97M-V_kJ_per_mol": -60.0, "centre": "In2", "centre's_charge": 1.56, "centre's_neighbours": [{"atoms": "In2–P5", "group": "PH₃, which leaves", "length_ang": 3.77, "bond_order": 0.09, "charge": 0.07}, {"atoms": "In2–O1", "group": "OH", "length_ang": 2.062, "bond_order": 0.56, "charge": -0.94, "hydrogen_bonds_accepted": 1, "angle_from_the_leaving_atom": 71}, {"atoms": "In2–O3", "group": "OH₂", "length_ang": 2.291, "bond_order": 0.27, "charge": -0.75, "hydrogen_bonds_accepted": 0, "angle_from_the_leaving_atom": 105}, {"atoms": "In2–O4", "group": "OH₂", "length_ang": 2.267, "bond_order": 0.29, "charge": -0.75, "hydrogen_bonds_accepted": 0, "angle_from_the_leaving_atom": 79}, {"atoms": "In2–O9", "group": "O(C)", "length_ang": 2.15, "bond_order": 0.4, "charge": -0.68, "hydrogen_bonds_accepted": 0, "angle_from_the_leaving_atom": 165}, {"atoms": "In2–O10", "group": "OH", "length_ang": 2.068, "bond_order": 0.54, "charge": -0.94, "hydrogen_bonds_accepted": 1, "angle_from_the_leaving_atom": 69}]}, {"point": "the products' complex", "molecules": "InC₂H₉O₆ + H₃P + 2 H₂O", "free_energy_at_25_C_kJ_per_mol": {"ωB97M-V": -19.0, "PBE0-D3(BJ)": -1.8, "r²SCAN-D4": -24.9, "LC-ωPBE-D3(BJ)": -16.5, "ωB97M-V in C-PCM": -25.2}, "energy_without_thermal_terms_by_ωB97M-V_kJ_per_mol": -75.9, "centre": "In2", "centre's_charge": 1.55, "centre's_neighbours": [{"atoms": "In2–P5", "group": "PH₃, which leaves", "length_ang": 4.517, "bond_order": 0, "charge": 0.04}, {"atoms": "In2–O1", "group": "OH", "length_ang": 2.086, "bond_order": 0.52, "charge": -0.94, "hydrogen_bonds_accepted": 1}, {"atoms": "In2–O3", "group": "OH", "length_ang": 2.089, "bond_order": 0.51, "charge": -0.95, "hydrogen_bonds_accepted": 1}, {"atoms": "In2–O4", "group": "OH₂", "length_ang": 2.298, "bond_order": 0.27, "charge": -0.74, "hydrogen_bonds_accepted": 0}, {"atoms": "In2–O6", "group": "O(C)", "length_ang": 2.286, "bond_order": 0.29, "charge": -0.65, "hydrogen_bonds_accepted": 0}, {"atoms": "In2–O9", "group": "O(C)", "length_ang": 2.308, "bond_order": 0.28, "charge": -0.65, "hydrogen_bonds_accepted": 0}, {"atoms": "In2–O11", "group": "OH₂", "length_ang": 2.303, "bond_order": 0.27, "charge": -0.74, "hydrogen_bonds_accepted": 0}], "imaginary_modes_counted_as_real_per_cm": ["4i"]}], "barrier": {"at_25_C_kJ_per_mol": {"ωB97M-V": 98.1, "PBE0-D3(BJ)": 93.2, "r²SCAN-D4": 80.5, "LC-ωPBE-D3(BJ)": 86.3, "ωB97M-V in C-PCM": 95.7}, "range_over_the_methods_kJ_per_mol": 17.6, "that_range_as_percent_of_ωB97M-V's_barrier": 18, "by_ωB97M-V_it_runs": "from intermediate 2 to saddle 3", "its_parts_by_ωB97M-V_kJ_per_mol": {"energy_in_a_vacuum": 127.4, "the_continuum": -16.3, "zero_point_energy": -15.9, "thermal_enthalpy": -1.4, "minus_T_times_entropy": 4.4}, "the_same_rise_by_the_structures'_B3LYP-D4_kJ_per_mol": 97.8}, "rates": [{"celsius": 25, "barrier_by_ωB97M-V_kJ_per_mol": 98.1, "log10_of_the_rate_per_second_with_1_mol_per_L_of_etchant": {"ωB97M-V": -4.4, "PBE0-D3(BJ)": -3.5, "r²SCAN-D4": -1.3, "LC-ωPBE-D3(BJ)": -2.3, "ωB97M-V in C-PCM": -4.0}}, {"celsius": 80, "barrier_by_ωB97M-V_kJ_per_mol": 98.5, "log10_of_the_rate_per_second_with_1_mol_per_L_of_etchant": {"ωB97M-V": -1.7, "PBE0-D3(BJ)": -1.0, "r²SCAN-D4": 0.9, "LC-ωPBE-D3(BJ)": 0.0, "ωB97M-V in C-PCM": -1.4}}], "another_path": {"mechanism": "binding first: the metal takes a new group, beside its waters or in place of one, and the bond breaks afterwards", "points": ["the reactants' complex", "saddle 1", "intermediate 1", {"point": "saddle 6", "what": "Between the two ends of its descents, In2–O9 forms and H19 moves from O3 to P5.", "unstable_mode_per_cm": "1127i", "that_mode_mostly_changes": ["O3–H19", "P5–H19"], "free_energy_at_25_C_kJ_per_mol": {"ωB97M-V": 61.4, "PBE0-D3(BJ)": 45.2, "r²SCAN-D4": 37.7, "LC-ωPBE-D3(BJ)": 45.5, "ωB97M-V in C-PCM": 58.3}, "energy_without_thermal_terms_by_ωB97M-V_kJ_per_mol": 2.8, "centre": "In2", "centre's_charge": 1.4, "centre's_neighbours": [{"atoms": "In2–P5", "group": "PH₃, which leaves", "length_ang": 2.531, "bond_order": 0.73, "charge": -0.02}, {"atoms": "In2–O1", "group": "OH", "length_ang": 2.099, "bond_order": 0.48, "charge": -0.9, "hydrogen_bonds_accepted": 2, "angle_from_the_leaving_atom": 105}, {"atoms": "In2–O4", "group": "OH", "length_ang": 2.058, "bond_order": 0.61, "charge": -0.99, "hydrogen_bonds_accepted": 0, "angle_from_the_leaving_atom": 119}, {"atoms": "In2–O6", "group": "O(C)", "length_ang": 2.171, "bond_order": 0.36, "charge": -0.69, "hydrogen_bonds_accepted": 1, "angle_from_the_leaving_atom": 98}, {"atoms": "In2–O9", "group": "O(C)", "length_ang": 2.892, "bond_order": 0.1, "charge": -0.63, "hydrogen_bonds_accepted": 0, "angle_from_the_leaving_atom": 148}], "other_changing_bonds": [{"atoms": "O3–H19", "length_ang": 1.331, "bond_order": 0.32}, {"atoms": "P5–H19", "length_ang": 1.626, "bond_order": 0.62}]}, "intermediate 3", "saddle 4", "intermediate 4", "saddle 5", "the products' complex"], "barrier_at_25_C_kJ_per_mol": {"ωB97M-V": 105.7, "PBE0-D3(BJ)": 93.8, "r²SCAN-D4": 91.0, "LC-ωPBE-D3(BJ)": 89.4, "ωB97M-V in C-PCM": 115.8}}, "net_reaction": {"about": "That bond's reaction with the neutral reagent, between separate molecules in the continuum with no explicit water, each at 1 mol/L but for water, which is pure. Against eight measured equilibria, ωB97M-V's net reactions are 28 kJ/mol (109%) too favourable for the four in which HF replaces a borate's OH, and 6 (47%) off on average for the rest.", "smiles": "CC(=O)O + [OH][In]([OH])(<-[OH2])[PH2] >> CC(=O)[O][In]([OH])([OH])<-[OH2] + P", "free_energy_at_25_C_kJ_per_mol": {"ωB97M-V": 0.5, "PBE0-D3(BJ)": 7.4, "r²SCAN-D4": -0.7, "LC-ωPBE-D3(BJ)": -2.8, "CCSD(T)": 1.8, "ωB97M-V in C-PCM": 0.9}, "energy_without_thermal_terms_by_ωB97M-V_kJ_per_mol": -1.4}, "other_saddles_or_held_points": {"about": "These are the structures' own B3LYP-D4 energies, with no thermal terms, above the reactants' complex. None is on the paths above.", "list": [{"between": ["the reactants' complex", "intermediate 2"], "is_a_saddle": true, "energy_kJ_per_mol": 48.6, "changing_bonds_ang": ["In–O 4.01", "In–O 2.80"]}, {"between": ["intermediate 4", "intermediate 1"], "is_a_saddle": true, "energy_kJ_per_mol": 88.0, "changing_bonds_ang": ["P–H 1.65", "O–H 1.30"]}]}, "starts_in_the_search": 8048, "series": ["In(OH)₂(H₂O) bound to an element of group V, in which what changes is the group that leaves", "M(OH)₂(H₂O)–PH₂, in which what changes is the element M", "In(OH)₂(H₂O)–PH₂ with each etchant"], "structures_ang": {"the separate cluster": ["O -0.096 2.036 -0.997", "In -0.152 0.070 -0.342", "O -2.199 -0.235 -0.430", "O -0.206 0.541 1.936", "P 1.709 -1.598 -0.503", "H 0.818 2.290 -1.194", "H -2.398 -1.174 -0.298", "H -0.864 1.218 2.169", "H 0.638 0.872 2.288", "H 0.824 -2.685 -0.745", "H 1.926 -1.335 -1.884"], "the reactants' complex": ["O -1.316 0.038 -0.102", "In -0.108 -1.622 0.683", "O 0.178 -2.977 -0.874", "O 1.712 -0.513 -0.164", "P 0.437 -1.583 3.124", "O -0.497 2.285 0.868", "C 0.701 2.702 0.837", "C 0.962 4.121 1.308", "O 1.682 2.024 0.412", "O -1.088 0.217 -2.776", "O -2.314 -2.615 0.825", "O 1.094 -1.392 -2.745", "H -1.271 0.101 -1.098", "H -0.635 -3.475 -1.043", "H 1.646 0.479 0.028", "H 1.708 -0.621 -1.140", "H 0.899 -0.239 3.056", "H -0.888 -1.215 3.487", "H -0.952 0.922 0.256", "H 2.010 4.258 1.610", "H 0.755 4.805 0.467", "H 0.289 4.394 2.132", "H -1.819 -0.206 -3.252", "H -0.307 -0.375 -2.918", "H -2.292 -3.488 1.250", "H -2.910 -2.082 1.378", "H 1.583 -1.823 -3.462", "H 0.740 -2.120 -2.147"], "saddle 1": ["O -1.295 0.082 -0.149", "In 0.007 -1.193 1.041", "O -0.019 -2.849 -0.230", "O 1.935 -0.435 0.247", "P -0.239 -1.314 3.518", "O -0.841 2.462 0.677", "C 0.147 2.484 1.474", "C 0.510 3.797 2.141", "O 0.840 1.464 1.758", "O -0.769 -0.286 -2.765", "O 1.920 -0.138 -2.375", "O -1.185 -2.911 -2.585", "H -1.125 0.017 -1.127", "H -0.140 -3.660 0.286", "H 1.878 0.474 0.620", "H 1.948 -0.339 -0.756", "H -1.305 -0.373 3.517", "H -1.100 -2.446 3.473", "H -1.132 1.058 0.134", "H 1.584 3.999 2.006", "H -0.080 4.635 1.747", "H 0.329 3.705 3.224", "H -1.265 0.171 -3.461", "H -1.005 -1.254 -2.827", "H 2.339 -0.878 -2.839", "H 0.963 -0.182 -2.622", "H -2.116 -3.152 -2.464", "H -0.781 -2.938 -1.663"], "intermediate 1": ["O 0.675 -1.030 -0.868", "In -0.774 0.613 -0.988", "O -0.571 -3.368 -0.763", "O -1.847 0.078 0.742", "P -1.875 1.043 -3.185", "O 1.689 1.884 -1.830", "C 1.514 2.356 -0.692", "C 2.504 3.297 -0.052", "O 0.480 2.048 0.026", "O -2.618 -2.468 0.749", "O 2.066 -0.696 1.367", "O -0.146 -0.059 2.794", "H 0.243 -1.934 -0.822", "H -0.084 -4.037 -0.258", "H 2.611 0.102 1.295", "H -2.590 0.685 0.885", "H -2.723 -0.093 -3.067", "H -0.863 0.339 -3.896", "H -1.353 -3.127 -0.198", "H 1.981 4.165 0.375", "H 3.262 3.627 -0.773", "H 2.999 2.770 0.780", "H -3.475 -2.533 0.302", "H -2.389 -1.493 0.740", "H -0.438 -0.787 3.364", "H 1.307 -0.442 1.957", "H 1.244 -0.935 -0.046", "H -0.827 -0.006 2.063"], "saddle 2": ["O -1.788 -1.246 3.088", "In 0.259 0.608 0.184", "O -1.930 0.321 0.938", "O 0.430 -1.475 -0.161", "P 1.235 1.529 2.314", "O -1.101 0.401 -2.201", "C -1.156 1.640 -2.054", "C -1.832 2.538 -3.059", "O -0.625 2.210 -1.025", "O 0.317 -2.697 2.196", "O 2.763 -1.706 -1.391", "O 2.076 0.888 -1.296", "H 0.391 -2.258 1.297", "H 2.520 -0.001 -1.373", "H 3.431 -2.003 -0.755", "H -0.296 -1.777 -0.728", "H 0.961 0.342 3.048", "H 2.562 1.138 1.985", "H -2.488 -0.101 0.265", "H -2.270 1.959 -3.880", "H -2.616 3.125 -2.556", "H -1.095 3.252 -3.459", "H -2.537 -1.847 3.222", "H -1.951 -0.286 1.735", "H 1.132 -2.458 2.663", "H 1.887 -1.759 -0.905", "H -1.023 -1.830 2.835", "H 2.743 1.490 -0.929"], "intermediate 2": ["O 1.245 -0.001 -0.914", "In -0.540 -1.041 -0.534", "O 1.906 -2.145 2.430", "O -0.335 -0.902 1.679", "P -1.161 -3.408 -1.040", "O -2.032 0.574 -0.323", "C -2.223 0.854 -1.564", "C -3.167 1.974 -1.904", "O -1.607 0.211 -2.451", "O 0.903 2.486 -0.008", "O -0.117 1.669 2.370", "O 3.319 -1.011 0.419", "H 1.033 1.577 -0.404", "H 0.474 -1.393 2.001", "H 0.546 1.838 3.056", "H -0.236 0.045 1.989", "H -0.494 -3.392 -2.297", "H -0.037 -3.925 -0.337", "H 1.875 -3.101 2.276", "H -3.415 1.974 -2.972", "H -4.080 1.897 -1.296", "H -2.677 2.927 -1.647", "H 2.568 -0.600 -0.100", "H 0.204 2.895 -0.540", "H 2.496 -1.782 1.716", "H 0.267 2.047 1.535", "H 1.430 -0.003 -1.866", "H 3.857 -0.266 0.726"], "saddle 3": ["O 1.527 0.786 -1.126", "In -0.271 0.422 -0.074", "O 2.487 -2.590 1.017", "O 0.124 0.621 1.994", "P -0.166 -2.153 -0.141", "O -2.604 0.668 0.096", "C -2.733 0.788 -1.162", "C -4.091 0.998 -1.773", "O -1.698 0.761 -1.900", "O 1.845 -1.048 3.074", "O -0.414 2.828 -0.012", "O 3.557 -0.791 -0.603", "H 2.583 -0.528 3.427", "H 3.865 -1.136 -1.454", "H -0.545 3.200 -0.900", "H 0.294 1.546 2.228", "H -1.270 -2.702 0.541", "H -0.405 -2.623 -1.448", "H 1.314 -2.584 0.492", "H -4.256 2.085 -1.861", "H -4.137 0.565 -2.780", "H -4.879 0.580 -1.134", "H 2.320 -2.039 1.844", "H 1.208 -0.373 2.672", "H 2.969 -1.961 0.394", "H -1.181 3.131 0.500", "H 1.771 1.722 -1.084", "H 2.787 -0.172 -0.823"], "intermediate 3": ["O 0.556 1.856 1.110", "In -0.452 0.705 -0.331", "O -0.547 1.580 -2.234", "O 1.496 -0.347 -0.934", "P -2.924 1.566 0.430", "O -0.668 -1.101 1.081", "C -1.197 -1.833 0.177", "C -1.537 -3.262 0.478", "O -1.401 -1.329 -0.967", "O 2.828 0.545 1.269", "O 1.660 -1.677 2.556", "O 1.763 0.898 -3.324", "H 0.595 2.781 0.824", "H -0.780 2.518 -2.158", "H 2.178 -0.102 -0.261", "H 1.788 0.050 -1.797", "H -4.038 1.077 -0.279", "H -3.316 1.307 1.758", "H 2.191 -0.935 2.198", "H -2.167 -3.697 -0.307", "H -0.594 -3.830 0.543", "H -2.033 -3.332 1.456", "H 3.628 1.086 1.329", "H 2.043 1.177 1.284", "H 0.802 -1.579 2.094", "H -3.148 2.955 0.352", "H 2.384 1.642 -3.336", "H 0.891 1.282 -3.010"], "saddle 4": ["O 1.383 -1.239 3.134", "In 0.490 -0.735 1.339", "O -1.302 -1.700 0.888", "O -0.781 0.841 2.395", "P 1.697 -2.324 -0.473", "O 0.754 0.647 -1.306", "C 1.521 1.281 -0.552", "C 2.350 2.437 -1.050", "O 1.663 0.971 0.692", "O -2.243 -1.837 -1.579", "O -1.990 0.904 -1.689", "O -2.717 1.676 0.803", "H 2.030 -1.946 2.991", "H -2.022 -1.325 1.418", "H -1.525 1.172 1.802", "H -0.270 1.628 2.646", "H 2.111 -3.613 -0.086", "H 2.874 -1.821 -1.057", "H -1.014 0.943 -1.601", "H 2.203 3.309 -0.396", "H 2.093 2.693 -2.085", "H 3.415 2.161 -0.992", "H -1.560 -2.242 -2.135", "H -1.856 -1.829 -0.652", "H -2.165 -0.068 -1.737", "H 0.922 -2.614 -1.611", "H -3.560 1.248 1.018", "H -2.500 1.380 -0.124"], "intermediate 4": ["O -2.236 -0.855 0.424", "In -0.481 0.317 0.501", "O -1.526 2.150 -0.392", "O 0.775 -1.504 1.105", "P 1.909 1.635 0.392", "O 0.084 -0.242 -1.575", "C -0.125 0.381 -2.677", "C 0.439 -0.269 -3.919", "O -0.756 1.463 -2.765", "O -0.646 0.998 2.499", "O 1.098 -0.627 3.651", "O -1.261 -3.266 0.842", "H -2.656 -0.769 -0.445", "H -1.130 2.989 -0.103", "H 0.157 -2.283 1.097", "H 1.019 -1.348 2.055", "H 2.339 2.395 1.498", "H 2.037 2.584 -0.641", "H -1.277 2.031 -1.366", "H 1.524 -0.413 -3.795", "H 0.243 0.336 -4.813", "H -0.010 -1.267 -4.041", "H -1.542 0.826 2.827", "H -1.755 -2.403 0.675", "H 0.439 0.060 3.326", "H 1.918 -0.139 3.820", "H -1.632 -3.624 1.662", "H 3.052 0.846 0.158"], "saddle 5": ["O -1.015 1.457 1.201", "In 0.338 0.183 0.306", "O 2.015 0.844 1.721", "O -1.254 -0.360 -1.214", "P -2.022 -1.835 2.443", "O 3.088 2.128 -0.276", "C 2.387 1.933 -1.293", "C 2.776 2.537 -2.621", "O 1.308 1.226 -1.304", "O 0.939 -1.792 0.415", "O -0.750 -3.017 -1.235", "O -3.341 0.762 0.107", "H -0.867 1.492 2.158", "H 2.575 1.365 1.065", "H -1.264 -1.349 -1.308", "H -2.137 -0.085 -0.852", "H -3.242 -1.359 2.992", "H -2.108 -3.115 3.053", "H 2.558 0.093 2.012", "H 2.907 1.731 -3.360", "H 3.700 3.121 -2.538", "H 1.957 3.179 -2.981", "H 1.893 -1.852 0.255", "H -2.570 1.060 0.669", "H -1.361 -3.559 -0.713", "H -0.054 -2.702 -0.589", "H -3.856 0.165 0.670", "H -2.600 -2.252 1.215"], "the products' complex": ["O -1.182 1.201 -1.140", "In 0.281 0.035 -0.216", "O 1.281 0.982 1.354", "O 1.831 0.691 -1.781", "P -2.345 2.586 2.431", "O 1.489 -1.894 -0.012", "C 0.844 -2.469 -0.947", "C 1.134 -3.896 -1.307", "O -0.071 -1.820 -1.544", "O 0.024 -0.079 3.433", "O -1.190 -0.982 1.235", "O 0.183 2.310 -3.115", "H -1.592 1.786 -0.484", "H 1.114 1.936 1.319", "H 1.367 1.321 -2.404", "H 2.160 -0.040 -2.329", "H -2.922 1.456 1.793", "H -2.985 3.531 1.585", "H -2.078 -0.597 1.158", "H 2.187 -4.140 -1.118", "H 0.511 -4.538 -0.662", "H 0.868 -4.098 -2.353", "H 0.600 -0.723 3.872", "H 0.600 0.376 2.747", "H -0.871 -0.749 2.154", "H -1.146 2.544 1.673", "H -0.440 2.018 -2.383", "H 0.347 3.253 -2.958"], "saddle 6": ["O 1.508 0.346 -1.160", "In 0.723 -1.503 -0.552", "O 1.102 1.017 2.747", "O 1.083 -3.050 -1.860", "P 1.422 -1.763 1.866", "O -1.377 -1.060 -0.222", "C -1.968 -0.763 -1.342", "C -3.399 -0.301 -1.232", "O -1.373 -0.835 -2.430", "O -1.209 1.268 1.425", "O -0.280 2.336 -0.931", "O 2.760 1.727 0.762", "H -1.380 0.372 1.069", "H 2.370 1.191 0.014", "H 0.369 1.597 -1.095", "H 0.605 -2.873 -2.685", "H 0.653 -2.776 2.469", "H 2.721 -2.300 1.932", "H 1.273 -0.286 2.529", "H -3.405 0.692 -0.755", "H -3.869 -0.231 -2.221", "H -3.970 -0.981 -0.584", "H 0.206 1.159 2.314", "H -0.926 1.760 0.615", "H 1.755 1.373 2.076", "H -0.963 2.225 -1.610", "H 1.920 0.286 -2.036", "H 3.651 1.372 0.896"]}, "run_times": ["search by a learned potential (OrbMol-v2) plus a model of solvation (28 atoms): 1,040 s on 32 vCPUs (AMD EPYC).", "convergence of saddles, with the descents to their ends, by B3LYP-D4 in C-PCM water, in PySCF, 11 runs (28 atoms): 475 to 4,407 s each on 8 vCPUs (AMD EPYC, Intel Xeon).", "relaxation of the lowest candidates by B3LYP-D4 in C-PCM water, in PySCF, 8 runs (28 atoms): 377 to 783 s each on 8 vCPUs (AMD EPYC, Intel Xeon).", "search by a learned potential (OrbMol-v2) plus a model of solvation, 6 runs (11 to 28 atoms): 74 to 2,245 s each on 16 vCPUs (AMD EPYC, Intel Xeon).", "vibrations by B3LYP-D4 in C-PCM water, in PySCF, 15 runs (28 atoms): 501 to 806 s each on 32 vCPUs (AMD EPYC, Intel Xeon).", "def2-TZVPD single points in PySCF, in four functionals in SMD water, and in ωB97M-V also in C-PCM and a vacuum, 17 runs (28 atoms): 522 to 930 s each on 8 vCPUs (AMD EPYC).", "relaxation of the lowest candidates by B3LYP-D4 in C-PCM water, in PySCF, 5 runs (4 to 17 atoms): 14 to 272 s each on 4 vCPUs (AMD EPYC).", "vibrations by B3LYP-D4 in C-PCM water, in PySCF, 3 runs (4 to 11 atoms): 8 to 165 s each on 4 vCPUs (AMD EPYC).", "vibrations by B3LYP-D4 in C-PCM water, in PySCF, 2 runs (15 to 17 atoms): 131 to 160 s each on 16 vCPUs (AMD EPYC).", "search by a learned potential (OrbMol-v2) plus a model of solvation, 2 runs (4 to 8 atoms): 14 to 22 s each on 4 vCPUs (AMD EPYC).", "def2-TZVPD single points in PySCF, in four functionals in SMD water, and in ωB97M-V also in C-PCM and a vacuum, 5 runs (4 to 17 atoms): 18 to 275 s each on 4 vCPUs (AMD EPYC)."]}